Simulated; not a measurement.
{"formula": "Ca3Pd2Sn3", "space_group": "C2/m", "property": "plasma frequency and Fermi velocity", "method": {"name": "r²SCAN", "program": "The DFT code and BoltzTraP2 26.3.1", "known_error": "In our tests on 28 metals, its plasma frequencies missed the measured ones by 13% in the median and were mostly too high, most of all in the magnets Fe and FeSn, at 1.7 and 2.6 times the measured."}, "notes": ["BoltzTraP2 interpolated the bands from 2240 irreducible k-points. The sums over the Fermi surface are at 300 K, without spin–orbit coupling. The plasma frequency is Drude's, unscreened. All electrons are taken to have one mean free path λ, which isn't calculated. Correlations that make electrons heavier are left out."], "structure": {"cell": {"a": 16.61, "b": 4.65, "c": 5.276, "beta": 101.28}, "sites": [["Ca", "2a", 0, 0, 0], ["Ca", "4i", 0.1553, 0, 0.5821], ["Pd", "4i", 0.2175, 0, 0.1085], ["Sn", "2d", 0, 0.5, 0.5], ["Sn", "4i", 0.3612, 0, 0.9169]], "relaxed_in": "r²SCAN", "starting_structure": "a calculated one from the Alexandria database"}, "values": {"plasma_frequency_eV": 4.0, "rms_fermi_velocity_1e5_m_per_s": 5.98, "resistivity_times_mean_free_path_1e-16_ohm_m2": 20.2, "lowest_plasma_frequency_eV": 3.54, "highest_plasma_frequency_eV": 4.8, "resistivity_times_mean_free_path_along_best_axis_1e-16_ohm_m2": 15.8, "resistivity_times_mean_free_path_along_worst_axis_1e-16_ohm_m2": 24.0}, "ground_state": {"method": "r²SCAN", "program": "dft", "energy_above_hull_meV_per_atom": 78, "magnetic_order": "none"}, "notes_on_the_results": {"notes": ["The plasma frequency is 4.80 eV at 4° from [10−1] and 3.54 across that direction, with a root mean square of 4.00. On their own k-mesh, these sums have 0.43 states per eV and atom at the Fermi level.", "The resistivity times λ is 15.8 × 10⁻¹⁶ Ω m² at 12° from [10−1], 22.8 along b and 24.0 at 28° from the normal to the ab plane, with a harmonic mean of 20.2."]}, "run_times": {"this_property": ["r²SCAN single point with band energies, 8 runs (8 atoms, 240 k-points): from 12 s (bands at 854 k-points) to 43 s (bands at 1,120 k-points) on 16 vCPUs, summing to 3.3 min.", "BoltzTraP2, band interpolation and Boltzmann transport, 4 runs (8 atoms, 5 bands): from 5 s (112 irreducible k-points) to 24 s (2,240 irreducible k-points) on 4 vCPUs (Intel Xeon), summing to 43 s.", "Together these used 55 vCPU-minutes."]}}